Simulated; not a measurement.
{"series": "Capture at the (0/-1) level of Pt_Si in silicon, alone and with a neighbouring defect", "what_changes": "the neighbour", "about": "These values are gathered from the members' own records, and the series may have further members that aren't given here. A pair of members is compared in the methods that have both. The methods disagree on it if two put it in opposite orders, each by more than any stated margin, and it's otherwise too close to tell if one is within that margin. Signs are counted likewise. A percentage is null where the mean size is within the margin. Agreement between methods doesn't show that they're right.", "quantities": [{"quantity": "the level above the valence band, in eV", "methods_and_checks": ["DFT, in supercells of 120 to 224 sites, with the screened hybrid HSE06, r²SCAN with 1/ε∞ of exact exchange (DD-r²SCAN), the middle-range hybrid HISS and plain r²SCAN. Each has its own band edges and its own curves, along the line between the two charges' minima. A small v is a vacancy. HSE06's levels passed their lab check, missing 55 measured ones, mostly in Si, Ge and GaN, by 0.13 eV on average (10% of the gap), while HISS's and r²SCAN's failed it. HSE06's differences within a host missed by 0.14 eV, nearly their own mean size, its only three in oxides were about 0.4 eV too shallow, and no gate oxide or silicon nitride was checked."], "members": [{"member": "Pt_Si", "note": "Its own record has further notes.", "DD-r²SCAN": 0.86, "r²SCAN": 0.69}, {"member": "Pt_Si–H_i", "note": "Its own record has further notes.", "HSE06": 0.68, "DD-r²SCAN": 0.71, "HISS": 0.85, "r²SCAN": 0.54}, {"member": "Pt_Si–Li_i", "note": "Its own record has further notes.", "HSE06": 0.91, "DD-r²SCAN": 0.86, "r²SCAN": 0.69}, {"member": "B_Si–Pt_Si", "HSE06": 0.71, "DD-r²SCAN": 0.73, "r²SCAN": 0.55}, {"member": "C_Si–Pt_Si", "note": "Its own record has further notes.", "HSE06": 0.94, "DD-r²SCAN": 0.91, "HISS": 1.12, "r²SCAN": 0.73}, {"member": "Pt_Si–O_i", "DD-r²SCAN": 0.88, "HISS": 1.08, "r²SCAN": 0.71}, {"member": "Pt_Si–Na_i", "note": "Its own record has further notes.", "HSE06": 0.88, "HISS": 1.08, "r²SCAN": 0.7}, {"member": "Al_Si–Pt_Si", "note": "Its own record has further notes.", "HSE06": 0.63, "DD-r²SCAN": 0.65, "HISS": 0.77}, {"member": "Pt_Si–Zn_Si", "note": "Its own record has further notes.", "r²SCAN": 0.74}, {"member": "Ga_Si–Pt_Si", "note": "Its own record has further notes.", "HSE06": 0.74, "DD-r²SCAN": 0.77, "HISS": 0.91, "r²SCAN": 0.61}, {"member": "Ge_Si–Pt_Si", "note": "Its own record has further notes.", "HISS": 1.08, "r²SCAN": 0.73}, {"member": "As_Si–Pt_Si", "note": "Its own record has further notes. It's outside the gap in r²SCAN.", "HSE06": 1.01, "DD-r²SCAN": 0.97, "HISS": 1.18, "r²SCAN": 0.78}, {"member": "In_Si–Pt_Si", "note": "Its own record has further notes.", "HSE06": 0.69, "HISS": 0.84, "r²SCAN": 0.56}, {"member": "Pt_Si–Sn_Si", "note": "Its own record has further notes.", "HSE06": 0.99, "DD-r²SCAN": 0.95, "HISS": 1.15, "r²SCAN": 0.77}, {"member": "Pt_Si–Sb_Si", "note": "Its own record has further notes.", "HSE06": 0.92, "HISS": 1.12, "r²SCAN": 0.73}, {"member": "Bi_Si–Pt_Si", "note": "Its own record has further notes.", "HSE06": 0.87, "DD-r²SCAN": 0.88, "r²SCAN": 0.67}]}, {"quantity": "the mean of the two charges' relaxation energies, in eV", "methods_and_checks": ["DFT, in supercells of 120 to 224 sites, with the screened hybrid HSE06, r²SCAN with 1/ε∞ of exact exchange (DD-r²SCAN), the middle-range hybrid HISS and plain r²SCAN. Each has its own band edges and its own curves, along the line between the two charges' minima. A small v is a vacancy. These missed their lab check: 20 in HSE06, mostly in GaN, were too large by 0.17 eV on average (53% of their mean), as an offset and not a factor, though changes within a host were good to 28%."], "members": [{"member": "Pt_Si", "note": "Its own record has further notes.", "HSE06": 0.14}, {"member": "Pt_Si–H_i", "note": "Its own record has further notes.", "HSE06": 0.14, "r²SCAN": 0.12}, {"member": "Pt_Si–Li_i", "note": "Its own record has further notes.", "HISS": 0.12, "r²SCAN": 0.08}, {"member": "B_Si–Pt_Si", "HSE06": 0.09, "DD-r²SCAN": 0.09, "r²SCAN": 0.08}, {"member": "C_Si–Pt_Si", "note": "Its own record has further notes.", "HISS": 0.12, "r²SCAN": 0.08}, {"member": "Pt_Si–O_i", "HSE06": 0.12}, {"member": "Pt_Si–Na_i", "note": "Its own record has further notes.", "HSE06": 0.14}, {"member": "Al_Si–Pt_Si", "note": "Its own record has further notes.", "HISS": 0.19}, {"member": "Pt_Si–Zn_Si", "note": "Its own record has further notes.", "r²SCAN": 0.09}, {"member": "Ga_Si–Pt_Si", "note": "Its own record has further notes.", "HISS": 0.2, "r²SCAN": 0.14}, {"member": "Ge_Si–Pt_Si", "note": "Its own record has further notes.", "HSE06": 0.14}, {"member": "As_Si–Pt_Si", "note": "Its own record has further notes.", "HSE06": 0.12, "DD-r²SCAN": 0.12, "HISS": 0.14, "r²SCAN": 0.09}, {"member": "In_Si–Pt_Si", "note": "Its own record has further notes.", "HISS": 0.19}, {"member": "Pt_Si–Sn_Si", "note": "Its own record has further notes.", "r²SCAN": 0.09}, {"member": "Pt_Si–Sb_Si", "note": "Its own record has further notes.", "HSE06": 0.2, "HISS": 0.2, "r²SCAN": 0.14}, {"member": "Bi_Si–Pt_Si", "note": "Its own record has further notes.", "HSE06": 0.08, "DD-r²SCAN": 0.07, "HISS": 0.09, "r²SCAN": 0.06}]}, {"quantity": "the classical barrier to capturing an electron, in eV, where the level is in the gap and the curves give one under 2.5", "methods_and_checks": ["DFT, in supercells of 120 to 224 sites, with the screened hybrid HSE06, r²SCAN with 1/ε∞ of exact exchange (DD-r²SCAN), the middle-range hybrid HISS and plain r²SCAN. Each has its own band edges and its own curves, along the line between the two charges' minima. A small v is a vacancy. These missed their lab check: half of 16 in HSE06 were 0.12 to 2.3 eV where the measured activation energy is under 0.09, so a high one doesn't show that the real capture is slow."], "members": [{"member": "Pt_Si", "note": "Its own record has further notes. HSE06's, DD-r²SCAN's, HISS's and r²SCAN's rest on an extended curve.", "HSE06": 0.02, "DD-r²SCAN": 0.05, "r²SCAN": 0.0}, {"member": "Pt_Si–H_i", "note": "Its own record has further notes. HSE06's is not found, as the level stops moving."}, {"member": "Pt_Si–Li_i", "note": "Its own record has further notes.", "HSE06": 0.04, "DD-r²SCAN": 0.09, "r²SCAN": 0.0}, {"member": "B_Si–Pt_Si", "note": "HSE06's, DD-r²SCAN's, HISS's and r²SCAN's rest on an extended curve.", "r²SCAN": 0.06}, {"member": "C_Si–Pt_Si", "note": "Its own record has further notes. HSE06's, DD-r²SCAN's and HISS's rest on an extended curve.", "HSE06": 0.02, "DD-r²SCAN": 0.04, "HISS": 0.07, "r²SCAN": 0.0}, {"member": "Pt_Si–O_i", "HSE06": 0.02, "DD-r²SCAN": 0.06, "r²SCAN": 0.0}, {"member": "Pt_Si–Na_i", "note": "Its own record has further notes.", "HSE06": 0.04, "DD-r²SCAN": 0.04, "HISS": 0.09, "r²SCAN": 0.0}, {"member": "Al_Si–Pt_Si", "note": "Its own record has further notes. HSE06's and DD-r²SCAN's rest on an extended curve."}, {"member": "Pt_Si–Zn_Si", "note": "Its own record has further notes. HSE06's, DD-r²SCAN's and HISS's rest on an extended curve.", "HSE06": 0.01, "DD-r²SCAN": 0.04, "HISS": 0.07, "r²SCAN": 0.01}, {"member": "Ga_Si–Pt_Si", "note": "Its own record has further notes. HSE06's, DD-r²SCAN's and HISS's rest on an extended curve.", "HSE06": 0.07, "DD-r²SCAN": 0.07}, {"member": "Ge_Si–Pt_Si", "note": "Its own record has further notes. HSE06's, DD-r²SCAN's and HISS's rest on an extended curve.", "HSE06": 0.01, "DD-r²SCAN": 0.03, "HISS": 0.07, "r²SCAN": 0.01}, {"member": "As_Si–Pt_Si", "note": "Its own record has further notes.", "HSE06": 0.0, "DD-r²SCAN": 0.01, "HISS": 0.02}, {"member": "In_Si–Pt_Si", "note": "Its own record has further notes. HSE06's and DD-r²SCAN's rest on an extended curve."}, {"member": "Pt_Si–Sn_Si", "note": "Its own record has further notes. HSE06's, DD-r²SCAN's and HISS's rest on an extended curve.", "HSE06": 0.0, "DD-r²SCAN": 0.02, "HISS": 0.05, "r²SCAN": 0.02}, {"member": "Pt_Si–Sb_Si", "note": "Its own record has further notes. DD-r²SCAN's and HISS's rest on an extended curve.", "HSE06": 0.02, "DD-r²SCAN": 0.02, "HISS": 0.01, "r²SCAN": 0.04}, {"member": "Bi_Si–Pt_Si", "note": "Its own record has further notes. HSE06's, DD-r²SCAN's and HISS's rest on an extended curve.", "r²SCAN": 0.01}]}, {"quantity": "the classical barrier to capturing a hole, in eV, where the level is in the gap and the curves give one under 2.5"}]}